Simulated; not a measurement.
{"formula": "Sr4Sn3VO12", "space_group": "Fmmm", "property": "refractive index and optical absorption", "method": {"name": "r²SCAN+U by independent particles, moved to HSE06's gap, without excitons, local fields, phonons or spin–orbit coupling", "program": "dft", "known_error": "We have no test on magnets, and in our tests on 54 other crystals with direct gaps over 1.2 eV, it missed the refractive index measured below the gap by 3% on average."}, "notes": ["The onsets share the error of HSE06's gap. In our tests on seven magnetic oxides of Ti or V, HSE06's gap was 0.9 to 2.2 eV wider than the measured one.", "Coordinates of k are in the reciprocal axes of the conventional cell.", "The remaining notes are on the crystal's structure and ground state.", "r²SCAN+U can choose the wrong magnetic order, or give one to a crystal that really has none.", "A U can give moments to a compound with one d electron that really has none, as it does the metal SrVO₃, and VO₂, whose ions really pair.", "With a U, an order of the d orbitals can distort a crystal far more than it really does."], "caution": "Some of these results are doubtful; see the notes after them.", "values": {"refractive_index_at_long_wavelengths": 1.95, "electronic_permittivity": 3.79, "refractive_index_at_589_nm": 1.99, "refractive_index_at_589_nm_by_polarisation": {"along a": 1.97, "along b": 2.0, "along c": 1.99}, "abbe_number": 32, "onset_of_direct_absorption_at_1_per_μm_eV": 3.0, "onset_above_band_gap_eV": 0.25, "onset_of_direct_absorption_at_10_per_μm_eV": 4.82, "direct_absorption_at_589_nm_per_μm": 0, "efficiency_of_an_ideal_solar_cell_0.5_μm_thick_by_direct_absorption_percent": 0.7}, "structure": {"cell": {"a": 8.051, "b": 11.305, "c": 11.353}, "sites": [["Sr", "8d", 0.25, 0, 0.25], ["Sr", "8e", 0.25, 0.25, 0], ["Sn", "4a", 0, 0, 0], ["Sn", "8c", 0, 0.25, 0.25], ["V", "4b", 0, 0, 0.5], ["O", "8f", 0.25, 0.25, 0.25], ["O", "8g", 0.2548, 0, 0], ["O", "16m", 0, 0.1199, 0.3782], ["O", "16m", 0, 0.1257, 0.125]], "relaxed_in": "r²SCAN+U (U = 1 eV on V)", "starting_structure": "a calculated one from the Alexandria database"}, "ground_state": {"method": "r²SCAN+U", "program": "dft", "energy_above_hull_meV_per_atom": 54, "magnetic_order": "ferromagnetic", "kind_of_order_is_decided_in_this_method": false}, "notes_on_the_results": {"notes": ["Every transition is moved up by 1.63 eV, which makes the least direct gap 2.85 eV, as in HSE06. The band gap in HSE06 is 2.75 eV, and without phonons nothing is absorbed between the two. The calculated cell is nearly 4 copies of a smaller one, whose bands it folds together, so the least direct gap here may be an indirect gap of that smaller cell.", "The transition across r²SCAN+U's least direct gap, at the zone-boundary point k = (0, 1, 0) in this cell's folded zone, is forbidden or nearly so: its Kane energy 2|p|²/m is under 0.01 eV. The first transition at that point whose mean Kane energy is 1 eV or more lies 2.71 eV higher.", "Some polarisation reaches 1 per μm at 2.99 eV, but from 3.06 to 4.33 eV none does, and only at 4.38 eV do they all. By axis, it is first reached at 4.33 eV along a, 2.99 eV along b and 3.00 eV along c. In between, the strongest absorption falls back to 0.00 per μm, at 3.25 eV.", "Up to 10 eV, the mean ε₂, smoothed by 0.1 eV, has peaks of 1.7 at 5.7 eV and 4.1 at 7.0 eV.", "Sunlight (AM1.5G) offers 3.5 mA/cm² above the band gap of 2.75 eV, of which a film 500 nm thick on a mirror, with no reflection at its front, absorbs 0.3 by direct transitions. With only the radiative loss of a perfect absorber with that gap, a film's efficiency would be 0.7%. That is as uncertain as the absorption near the edge.", "The shift exceeds the gap that it corrects, so the strength of the absorption near the edge is uncertain. Where that absorption is strong, the index is uncertain too, even at long wavelengths. In a magnet one shift for all transitions is crude, and those within an ion's own shell, which colour many such crystals, are missing.", "A weaker band lies below the main absorption, and the onset at 1 per μm may be either's.", "The remaining notes are on the crystal's structure and ground state.", "The crystal's structure is within 0.1 Å of space group Im-3m.", "The crystal's relaxation began in space group Im-3m with 20 atoms in the primitive cell, and didn't keep that symmetry.", "The magnetic order is undecided, since the lowest states are too close to rank with confidence.", "The gap depends on the order: in r²SCAN+U and on the same k-points, another state, with opposed spins and no net moment, has a gap that is 0.15 eV wider."]}, "run_times": {"this_property": ["HSE06 single point with band energies (20 atoms, 3×3×3 k-mesh, bands at 4 k-points, spin-polarised): 40 s on 16 vCPUs (Intel Xeon).", "r²SCAN+U single point with independent-particle optics (20 atoms, 6×6×6 k-mesh, 167 bands, k·p interpolation between the k-points, spin-polarised): 59 s on 16 vCPUs (AMD EPYC).", "r²SCAN+U single point with independent-particle optics (20 atoms, 6×6×6 k-mesh, 1 k-point for the optics, 51 empty bands, spin-polarised): 48 s on 16 vCPUs (Intel Xeon).", "Together these used 39 vCPU-minutes."]}}